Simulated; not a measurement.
{"formula": "Ga2SiS", "space_group": "I-42d", "property": "lattice thermal conductivity", "of": {"temperature_K": 600}, "method": {"name": "the phonons' Boltzmann equation with three-phonon, four-phonon and isotope scattering, and wave-like tunnelling between branches, on forces from r²SCAN", "program": "The DFT code, phono3py 4.13 and FourPhonon 1.3, with our own scripts for the force constants", "known_error": "In our test of r²SCAN near 300 K on 44 crystals that are bonded in three dimensions, it lay typically 13% above single crystals' measured values and 50% above polycrystals', and one in ten was off by a factor of 2."}, "notes": ["The crystal is taken as perfectly ordered, and any mixing of its elements on one kind of site, as in a solid solution, would usually lower the conductivity, and greatly if their masses differ widely.", "The conductivity is a mean over directions, for the perfect lattice as it is at 0 K, whether or not that survives to this temperature.", "The force constants were fitted to the forces in 140 randomly displaced supercells, with Born charges found by perturbation theory with r²SCAN.", "The strongest bonds set the cubic forces' share, which says little of a loosely held atom.", "The carriers' medians are weighted by the heat that each mode carries, and that of the free path needn't be the product of the other two. These medians follow whichever modes still carry the heat, so more scattering can raise them.", "Branches are counted from the lowest at each wavevector.", "The phonons' mesh has 1,210 wavevectors, and a listed mode's share of the heat is that of all its equivalent wavevectors together. The modes nearest Γ also stand for the longer waves that the mesh misses, so their shares, and those of the lowest frequencies, depend on the mesh. The four-phonon rates are sampled at random, so the lifetime and share of a mode that is scattered mostly that way can be far off.", "Tunnelling between branches is in the conductivity, and is left out of the shares of the heat and of the medians.", "The grains' walls are taken to scatter every phonon.", "Wavevectors q are in the reciprocal axes of the conventional cell.", "The remaining notes are on the crystal's structure and ground state.", "The gap in r²SCAN is typically 20 to 30% too narrow, by our tests."], "values": {"conductivity_W_per_m_K": 5.8, "conductivity_by_axis_W_per_m_K": {"a": 5.8, "b": 5.8, "c": 6.0}, "isotopically_pure_conductivity_W_per_m_K": 5.9, "conductivity_in_100_nm_grains_W_per_m_K": 3.3, "frequency_below_which_heat_is_carried_in_100_nm_grains_cm-1": {"50%": 64, "90%": 128}, "percent_of_heat_by_the_lowest_three_branches_in_100_nm_grains": 72, "lattice_thermal_diffusivity_mm2_per_s": 3.1, "isochoric_heat_capacity_MJ_per_m3_K": 1.87, "heat_carriers": {"median_free_path_nm": 81, "median_speed_km_per_s": 3.0, "median_lifetime_ps": 27, "percent_of_heat_capacity_that_carries_half_the_heat": 0.68}, "frequency_below_which_heat_is_carried_cm-1": {"50%": 46, "90%": 111}, "percent_of_heat_by_frequency_cm-1": {"0 to 40": 34, "40 to 60": 32, "60 to 80": 16, "80 to 100": 5, "100 to 120": 6, "120 to 140": 3, "over 140": 4}, "percent_of_heat_by_branch": {"1": 34, "2": 23, "3": 26, "4": 1, "5": 2, "6": 2, "7 to 24": 11}, "modes_that_carry_the_most_heat": [{"branch": 3, "at": "q = (1/11, 0, 0)", "equivalent_wavevectors": 4, "frequency_cm-1": 28, "speed_km_per_s": 5.2, "lifetime_ps": 96, "percent_of_heat": 6.5}, {"branch": 1, "at": "q = (1/11, 0, 1/5)", "equivalent_wavevectors": 8, "frequency_cm-1": 22, "speed_km_per_s": 2.6, "lifetime_ps": 140, "percent_of_heat": 4.4}, {"branch": 3, "at": "q = (1/11, 0, 1/5)", "equivalent_wavevectors": 8, "frequency_cm-1": 46, "speed_km_per_s": 5.5, "lifetime_ps": 32, "percent_of_heat": 4.4}, {"branch": 3, "at": "q = (0, 0, 1/5)", "equivalent_wavevectors": 2, "frequency_cm-1": 32, "speed_km_per_s": 5.3, "lifetime_ps": 72, "percent_of_heat": 2.8}, {"branch": 3, "at": "q = (1/11, 1/11, 0)", "equivalent_wavevectors": 4, "frequency_cm-1": 45, "speed_km_per_s": 5.6, "lifetime_ps": 40, "percent_of_heat": 2.8}, {"branch": 2, "at": "q = (1/11, 1/11, 1/5)", "equivalent_wavevectors": 8, "frequency_cm-1": 29, "speed_km_per_s": 2.7, "lifetime_ps": 74, "percent_of_heat": 2.2}, {"branch": 1, "at": "q = (2/11, 1/11, 1/5)", "equivalent_wavevectors": 16, "frequency_cm-1": 38, "speed_km_per_s": 2.8, "lifetime_ps": 38, "percent_of_heat": 2.0}, {"branch": 1, "at": "q = (1/11, 1/11, 1/5)", "equivalent_wavevectors": 8, "frequency_cm-1": 28, "speed_km_per_s": 2.8, "lifetime_ps": 61, "percent_of_heat": 1.9}], "heat_capacity_weighted_anharmonic_linewidth_percent_of_frequency": 3.3, "cubic_forces_at_classical_thermal_displacements_percent_of_harmonic": 24, "four_phonon_percent_of_heat_carrying_phonons_scattering": 17, "tunnelling_percent_of_conductivity": 4}, "structure": {"cell": {"a": 5.536, "c": 11.236}, "sites": [["Ga", "8d", 0.2392, 0.25, 0.125], ["Si", "4a", 0, 0, 0], ["S", "4b", 0, 0, 0.5]], "relaxed_in": "r²SCAN", "starting_structure": "a calculated one from the Alexandria database"}, "ground_state": {"method": "r²SCAN", "program": "dft", "energy_above_hull_meV_per_atom": 51, "magnetic_order": "none"}, "notes_on_the_results": {"notes": ["The conductivity would be 21% higher without four-phonon scattering, and unchanged in the relaxation-time approximation.", "Our own correction for the longest sound waves, which phono3py's mesh samples poorly, gives 13% of the conductivity.", "Tunnelling isn't calculated again for the mean values without four-phonon scattering, with one isotope of each element and in grains, but is held at 0.24 W/(m K).", "By the fitted force constants, the lowest optical mode at Γ is 85 cm⁻¹, with 88% of its kinetic energy on Ga; and the lowest mode of the waves that double the cell, at q = (1/2, 1/2, 0), is 68 cm⁻¹, moving the atoms mostly perpendicular to c, with 77% of its kinetic energy on Ga and 13% on S.", "A separate calculation of its harmonic spectrum, by frozen waves, found no imaginary mode at its own wavevectors."]}, "run_times": {"this_property": ["Drawing of randomly displaced supercells: 1 s on 4 vCPUs (Intel Xeon).", "r²SCAN single point, 66 runs: from 6 s (40 atoms, 9 k-points) to 17 s (40 atoms, 24 k-points) on 16 vCPUs (AMD EPYC), summing to 12 min.", "r²SCAN single point, 78 runs: from 11 s (24 atoms, 9 k-points) to 30 s (32 atoms, 12 k-points) on 4 vCPUs (AMD EPYC), summing to 27 min.", "r²SCAN DFPT permittivity and Born charges with their ground state (8 atoms, 5×5×5 k-mesh, 9×9×9 k-mesh for the density and further k-points of its own for the field's response): 36 s on 16 vCPUs (AMD EPYC).", "phono3py and FourPhonon, phonon Boltzmann transport with three-phonon scattering and randomly sampled four-phonon processes, after a fit of force constants to given forces (8 atoms, 1,210 three-phonon q-points): 2.6 min on 16 vCPUs (Intel Xeon).", "Together these used 5.8 vCPU-hours."]}}